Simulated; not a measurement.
{"material": "amorphous SiO₂/largely crystalline HfO₂ with an oxide layer of Ra", "family": "dipole layers between amorphous silica and largely crystalline hafnia", "design": {"dopant": "Ra", "codopant": null, "share": 50}, "added_cations_1e14_per_cm2": {"Ra": 7.26}, "method": "Learned potentials made this structure. NEP89 quenched the two films, and PET-MAD relaxed them, and then, with every mass set to 25 u, melted the middle of the stack at 5000 K, held it at 3200 K for 4.5 ps, cooled it to 1400 K in 9 ps and then to 100 K, and relaxed it. r²SCAN at 500 eV (PAW, Γ point, dipole correction) then relaxed it for up to 12 steps, towards 0.12 eV/Å. Atoms tagged 0 stayed where the potentials put them, and those tagged 2 moved as one body. The undoped stacks' and crystalline oxides' values were calculated beforehand in the DFT code, with the same PAW files. A threshold shift is the vacuum step of a blank, which is the same stack with a layer of HfO₂, less this stack's.", "check_against_measurements": "This method missed its check: for six elements, differences between mean shifts were 0.32 V off, where 0.25 was allowed and predicting no change gives 0.44. That supports a large change's direction, and not its size. The other quantities are unchecked. No measured shift was compared for Ra.", "limits": "There is no silicon channel, gate metal or fixed charge, and the layer was put at the interface by hand. The potentials have no explicit long-range electrostatics. PET-MAD's energies favour large dipoles more than r²SCAN's do, so it probably exaggerates differences between layers. The slab's free faces can set its gap. The melt's height is fixed by an assumed volume for each oxide, which the added thickness mostly repeats.", "note": "This is one small glass. Its step scatters from glass to glass by 0.6 to 1.2 V, depending on the layer, so only the mean of many is a prediction. A state's shares are as the DFT code divides it among the atoms, and another division would give other shares.", "zero_of_the_shifts": "The blank only adds HfO₂ to HfO₂, which should shift nothing, yet its vacuum step lies 0.26 ± 0.05 V from that of the stack with no layer, for an unknown cause. So the zero of these shifts is unsure by about that much, and those from the blank were mostly more negative than the measured ones.", "threshold_shift_of_all_cells_V": {"mean": -1.057, "standard_error": 0.083, "cells": 127, "mean_from_the_stack_with_no_layer": -0.793}, "r2SCAN": {"vacuum_step_hafnia_less_silica_eV": -1.771, "slab_gap_eV": 3.132, "highest_filled_state_shares": {"O": 0.94, "Si": 0.05, "Hf": 0.0, "Ra": 0.01}, "lowest_empty_state_shares": {"O": 0.41, "Si": 0.0, "Hf": 0.58, "Ra": 0.0}, "threshold_shift_V": -0.02, "largest_force_left_eV_per_angstrom": 1.648, "dopants": {"Ra": {"effective_coordination_number": 5.81, "oxygen_bond_angstrom": 2.769, "share_of_its_oxygens_on_Si": 0.52, "share_of_its_oxygens_on_Hf": 0.58}}, "Si_O_Si_bridges": 43, "oxygens_on_one_Si": 10, "O_O_bonds": 0}, "structure_from_the_learned_potentials": {"cell_angstrom": [10.5, 10.5, 30.0], "elements": "O O Si O Si O Si O O O O Si O Si O O Si O O O O O O Si O O O O Si O O O Si Si Si O O Si O O Si O Si O O Si Si O O Si O Si Si O Si Si O O O O O O O O O O O Si O O Si Si Hf O O Hf O Hf Hf O O O O O O Hf O Hf O O O O O Hf Hf O Hf Hf O O Hf Hf O O Hf Hf Hf O O Hf O Hf O O O O O O Hf Hf O O O Hf O Hf O O O O O O O O O O O O Hf O O O Hf Hf Ra O Ra Ra O Ra O Ra Ra Ra O O Ra O O O", "tags": "1110001100010010101011111100111101111010010011000101000010111001101101012222221122122222112122221221112112112121112222121212112111211111211211211111111111111111", "positions_angstrom": [[6.974, 2.514, 10.334], [1.584, 6.181, 12.049], [0.535, 6.15, 10.78], [10.055, 2.446, 9.031], [4.059, 4.326, 6.081], [10.076, 6.903, 7.872], [10.294, 9.638, 12.971], [10.1, 5.083, 19.093], [9.13, 8.247, 5.994], [6.52, 6.773, 7.836], [8.006, 0.011, 5.926], [4.407, 7.007, 10.766], [5.602, 4.932, 6.015], [1.937, 6.441, 5.773], [0.997, 7.385, 9.842], [5.473, 0.71, 6.663], [8.442, 4.979, 11.753], [7.048, 4.171, 8.068], [10.13, 9.423, 14.552], [9.766, 10.467, 7.779], [9.073, 0.309, 10.212], [5.425, 7.837, 9.8], [3.326, 8.103, 11.4], [3.245, 1.611, 9.542], [5.121, 4.156, 9.737], [2.506, 7.678, 14.016], [3.003, 5.303, 5.235], [2.064, 6.485, 7.398], [1.87, 4.696, 15.97], [8.064, 4.936, 13.3], [2.849, 3.215, 9.684], [0.514, 4.791, 9.891], [3.913, 1.186, 6.507], [8.101, 9.698, 10.885], [6.7, 3.947, 9.639], [2.726, 1.589, 12.985], [9.569, 6.201, 11.527], [9.46, 9.825, 6.289], [7.385, 5.127, 10.529], [7.665, 1.368, 8.12], [1.809, 9.397, 6.03], [7.959, 8.31, 10.016], [6.841, 5.403, 7.012], [6.835, 9.361, 8.039], [5.026, 6.189, 11.958], [10.45, 3.336, 10.356], [6.793, 7.977, 8.894], [0.389, 10.054, 5.505], [3.007, 0.001, 5.798], [2.193, 7.69, 12.46], [3.948, 2.685, 5.789], [3.671, 4.532, 9.149], [1.074, 7.456, 8.233], [0.328, 6.162, 5.468], [9.141, 1.09, 8.795], [9.542, 6.713, 6.346], [4.674, 1.331, 10.241], [3.537, 4.511, 7.562], [6.705, 10.45, 11.199], [5.801, 1.99, 12.68], [9.209, 3.576, 11.379], [3.166, 1.264, 7.953], [1.465, 8.93, 7.593], [0.993, 2.791, 11.459], [3.416, 5.972, 9.838], [2.218, 7.992, 5.268], [0.315, 0.628, 12.588], [6.019, 1.454, 11.193], [8.254, 5.712, 6.233], [2.138, 0.781, 10.425], [6.946, 0.243, 7.169], [1.63, 1.358, 11.873], [9.894, 8.764, 24.328], [2.89, 2.267, 22.759], [8.139, 4.671, 24.754], [8.142, 0.857, 23.239], [9.888, 2.269, 22.756], [4.641, 0.857, 23.242], [3.16, 7.505, 15.95], [7.98, 1.553, 16.949], [2.89, 7.515, 22.743], [1.142, 9.909, 24.76], [6.578, 2.508, 19.536], [8.145, 9.913, 24.76], [9.892, 4.988, 22.94], [6.392, 8.766, 24.332], [6.39, 10.242, 22.95], [1.143, 6.103, 23.222], [2.877, 5.063, 19.217], [8.201, 0.289, 21.06], [4.638, 9.912, 24.765], [1.144, 10.053, 21.083], [9.897, 7.515, 22.74], [2.892, 3.52, 24.341], [6.391, 3.524, 24.336], [8.139, 2.227, 24.712], [2.812, 4.097, 21.007], [9.89, 3.521, 24.338], [9.893, 10.242, 22.944], [1.125, 5.612, 21.122], [4.847, 1.198, 19.256], [4.35, 6.569, 19.38], [4.643, 2.225, 24.716], [2.61, 7.683, 19.73], [6.528, 9.405, 20.928], [1.142, 0.856, 23.238], [9.959, 4.079, 20.821], [10.444, 7.946, 19.199], [1.141, 7.467, 24.698], [9.8, 9.378, 20.536], [1.142, 4.665, 24.756], [1.161, 6.345, 19.065], [4.432, 6.807, 17.434], [3.115, 0.094, 19.182], [6.392, 4.988, 22.934], [8.144, 7.473, 24.694], [6.387, 2.268, 22.756], [2.893, 4.985, 22.942], [3.034, 9.4, 20.728], [8.142, 6.106, 23.22], [4.676, 1.528, 17.339], [4.643, 4.67, 24.756], [8.083, 8.22, 20.589], [2.891, 8.764, 24.33], [1.214, 3.009, 20.828], [8.093, 1.287, 18.885], [1.137, 2.222, 24.713], [4.723, 0.186, 21.194], [6.457, 10.347, 19.085], [8.684, 8.388, 16.551], [6.394, 7.518, 22.742], [0.337, 0.818, 16.269], [9.338, 2.598, 19.654], [4.258, 2.905, 20.298], [9.658, 10.345, 18.73], [5.966, 5.211, 19.121], [4.645, 7.472, 24.694], [4.603, 5.434, 21.213], [6.203, 4.083, 20.763], [2.891, 10.24, 22.947], [0.589, 4.405, 15.011], [8.047, 4.874, 21.098], [4.642, 6.104, 23.221], [10.343, 9.491, 16.79], [6.702, 9.982, 15.72], [0.852, 8.622, 12.307], [1.204, 1.948, 18.445], [8.123, 6.697, 18.523], [4.393, 8.961, 15.611], [4.092, 4.071, 12.803], [1.415, 5.916, 17.034], [9.814, 6.638, 14.403], [5.095, 3.979, 16.858], [9.403, 2.477, 14.577], [8.812, 9.354, 12.329], [5.014, 8.225, 20.319], [2.899, 0.582, 15.332], [3.19, 5.424, 15.276], [2.46, 3.321, 16.576], [1.625, 8.656, 16.631]]}, "structure_after_r2SCAN": {"cell_angstrom": [10.5, 10.5, 30.0], "elements": "O O Si O Si O Si O O O O Si O Si O O Si O O O O O O Si O O O O Si O O O Si Si Si O O Si O O Si O Si O O Si Si O O Si O Si Si O Si Si O O O O O O O O O O O Si O O Si Si Hf O O Hf O Hf Hf O O O O O O Hf O Hf O O O O O Hf Hf O Hf Hf O O Hf Hf O O Hf Hf Hf O O Hf O Hf O O O O O O Hf Hf O O O Hf O Hf O O O O O O O O O O O O Hf O O O Hf Hf Ra O Ra Ra O Ra O Ra Ra Ra O O Ra O O O", "tags": "1110001100010010101011111100111101111010010011000101000010111001101101012222221122122222112122221221112112112121112222121212112111211111211211211111111111111111", "positions_angstrom": [[7.008, 2.528, 10.362], [1.7, 6.096, 11.968], [0.587, 6.126, 10.746], [10.055, 2.446, 9.031], [4.059, 4.326, 6.081], [10.076, 6.903, 7.872], [10.324, 9.529, 12.871], [11.544, 4.426, 18.848], [9.13, 8.247, 5.994], [6.52, 6.773, 7.836], [8.006, 0.011, 5.926], [4.437, 7.018, 10.741], [5.602, 4.932, 6.015], [1.937, 6.441, 5.773], [1.02, 7.39, 9.832], [5.473, 0.71, 6.663], [8.503, 5.026, 11.788], [7.048, 4.171, 8.068], [10.219, 9.543, 14.467], [9.766, 10.467, 7.779], [9.064, 0.274, 10.181], [5.42, 7.868, 9.769], [3.351, 8.126, 11.349], [3.3, 1.601, 9.517], [5.164, 4.175, 9.733], [2.712, 7.476, 13.964], [3.003, 5.303, 5.235], [2.064, 6.485, 7.398], [2.832, 4.49, 15.763], [8.202, 5.042, 13.341], [2.919, 3.203, 9.696], [0.576, 4.77, 9.853], [3.913, 1.186, 6.507], [8.111, 9.66, 10.87], [6.745, 3.969, 9.668], [2.571, 1.45, 12.96], [9.652, 6.218, 11.5], [9.46, 9.825, 6.289], [7.429, 5.146, 10.555], [7.665, 1.368, 8.12], [1.809, 9.397, 6.03], [7.968, 8.28, 9.991], [6.841, 5.403, 7.012], [6.835, 9.361, 8.039], [5.028, 6.191, 11.927], [10.455, 3.342, 10.346], [6.793, 7.977, 8.894], [0.389, 10.054, 5.505], [3.007, 0.001, 5.798], [2.307, 7.594, 12.444], [3.948, 2.685, 5.789], [3.718, 4.53, 9.145], [1.074, 7.456, 8.233], [0.328, 6.162, 5.468], [9.141, 1.09, 8.795], [9.542, 6.713, 6.346], [4.754, 1.287, 10.108], [3.537, 4.511, 7.562], [6.731, 10.448, 11.169], [5.611, 1.931, 12.596], [9.248, 3.623, 11.371], [3.166, 1.264, 7.953], [1.465, 8.93, 7.593], [1.017, 2.729, 11.391], [3.451, 5.982, 9.792], [2.218, 7.992, 5.268], [0.281, 0.457, 12.274], [6.026, 1.442, 11.145], [8.254, 5.712, 6.233], [2.204, 0.724, 10.34], [6.946, 0.243, 7.169], [1.598, 1.257, 11.746], [11.278, 8.037, 24.088], [4.274, 1.54, 22.519], [9.523, 3.944, 24.514], [9.527, 0.129, 22.999], [11.273, 1.542, 22.516], [6.025, 0.129, 23.002], [3.896, 7.274, 15.715], [9.72, 0.386, 16.823], [4.275, 6.787, 22.502], [2.526, 9.181, 24.52], [8.031, 1.997, 19.205], [9.529, 9.186, 24.52], [11.277, 4.26, 22.7], [7.777, 8.038, 24.092], [7.775, 9.514, 22.71], [2.528, 5.375, 22.982], [4.251, 4.541, 18.934], [9.546, -0.24, 20.85], [6.023, 9.185, 24.525], [2.563, 9.585, 20.875], [11.281, 6.788, 22.5], [4.277, 2.793, 24.1], [7.776, 2.796, 24.095], [9.524, 1.5, 24.471], [4.212, 3.545, 20.708], [11.275, 2.794, 24.098], [11.278, 9.514, 22.704], [2.536, 4.985, 20.923], [6.271, 0.782, 18.902], [5.676, 6.088, 19.02], [6.028, 1.498, 24.476], [3.966, 7.176, 19.517], [7.851, 8.874, 20.632], [2.526, 0.128, 22.998], [11.361, 3.439, 20.531], [11.766, 7.236, 19.423], [2.526, 6.739, 24.458], [11.196, 8.796, 20.442], [2.527, 3.938, 24.516], [2.511, 5.814, 18.944], [5.463, 6.521, 17.119], [4.601, -0.431, 18.863], [7.776, 4.261, 22.694], [9.529, 6.745, 24.453], [7.772, 1.54, 22.515], [4.278, 4.258, 22.702], [4.422, 8.933, 20.412], [9.527, 5.378, 22.98], [6.063, 1.263, 17.052], [6.028, 3.942, 24.516], [9.406, 7.717, 20.432], [4.276, 8.036, 24.09], [2.642, 2.426, 20.567], [9.527, 0.618, 18.802], [2.522, 1.495, 24.472], [6.094, -0.34, 20.951], [7.774, 9.823, 18.816], [9.808, 7.862, 16.492], [7.778, 6.791, 22.501], [1.74, 0.499, 15.892], [10.806, 1.969, 19.372], [5.704, 2.389, 20.068], [11.119, 9.717, 18.625], [7.278, 4.739, 18.711], [6.03, 6.744, 24.453], [5.982, 4.902, 20.937], [7.568, 3.604, 20.316], [4.276, 9.512, 22.706], [1.484, 4.279, 14.907], [9.43, 4.309, 20.804], [6.027, 5.377, 22.981], [11.214, 9.373, 16.482], [7.549, 9.268, 15.991], [0.896, 8.431, 12.384], [2.721, 1.356, 18.127], [9.561, 6.112, 18.382], [5.149, 8.597, 15.162], [3.756, 4.045, 12.505], [2.561, 5.659, 16.909], [10.383, 6.341, 14.347], [6.06, 3.904, 16.168], [10.614, 2.013, 14.638], [8.841, 9.221, 12.266], [6.38, 7.684, 20.024], [4.158, 0.461, 14.691], [4.051, 5.276, 14.947], [3.522, 3.107, 16.226], [2.425, 8.376, 16.56]]}, "run_times": ["melt and quench of 2 cells with the learned potential PET-MAD, 64 runs (160 atoms): 1,939 to 7,159 s each on 4 vCPUs (AMD EPYC, Intel Xeon).", "r²SCAN relaxation, 127 runs (160 atoms): 325 to 2,593 s each on 16 vCPUs (AMD EPYC, Intel Xeon).", "HSE06 single point, 4 runs (160 atoms): 514 to 801 s each on 16 vCPUs (AMD EPYC, Intel Xeon)."]}